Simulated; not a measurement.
{"formula": "CaZr4(PO4)6", "space_group": "R-3", "property": "Seebeck coefficient against doping and temperature", "of": {"carriers": "electrons"}, "method": {"name": "Boltzmann equation at a constant relaxation time, on r²SCAN's bands with spin–orbit coupling", "program": "The DFT code and BoltzTraP2 26.3.1", "known_error": "In our only tests with gaps over 1 eV in r²SCAN, on three oxides and TiCoSb, whose gaps reach 2.2 eV, it fell short of all 14 measured coefficients, typically by a third."}, "notes": ["BoltzTraP2 interpolated the bands from 24 k-points that symmetry leaves distinct, and misses further points near the edges by about 4 meV.", "Each mass is that of one parabolic band with as many electrons and the same conductivity or Seebeck coefficient.", "The values without an axis are for grains of all orientations side by side.", "While one sign of carrier conducts, the coefficient depends on how the relaxation time changes with energy, and not on its length. The second set of values has scattering in proportion to the density of states, which in doped crystals missed measurements by more, nearly always falling short, and sometimes had the wrong sign.", "The highest power factor is sought among the dopings of 10¹⁷ to 10²¹ per cm³ that give the coefficient the carriers' own sign, and leave the Fermi level within 0.5 eV of the gap.", "Doping only moves the Fermi level in the static crystal's bands, which is crude at 10²¹ per cm³. Phonon drag and polarons are left out, and whether the crystal can be so doped or so heated isn't calculated.", "The remaining notes are on the crystal's structure and ground state.", "The gap in r²SCAN is typically 20 to 30% too narrow, by our tests."], "caution": "Some of these results are doubtful; see the notes after them.", "structure": {"cell": {"a": 8.857, "c": 22.641}, "sites": [["Ca", "3a", 0, 0, 0], ["Zr", "6c", 0, 0, 0.1485], ["Zr", "6c", 0, 0, 0.3613], ["P", "18f", 0.0109, 0.293, 0.7469], ["O", "18f", 0.0086, 0.1964, 0.8036], ["O", "18f", 0.0131, 0.8302, 0.917], ["O", "18f", 0.0406, 0.2132, 0.4096], ["O", "18f", 0.042, 0.2088, 0.6932]], "relaxed_in": "r²SCAN", "starting_structure": "a calculated one from the Materials Project"}, "values": {"net_doping_per_cm3": [1e+18, 1e+19, 1e+20, 1e+21], "seebeck_coefficient_microvolt_per_K": {"300 K": [-740, -542, -342, -130], "600 K": [-761, -562, -363, -157], "900 K": [-783, -584, -385, -183]}, "seebeck_coefficient_with_scattering_by_density_of_states_microvolt_per_K": {"300 K": [-766, -567, -369, -166], "600 K": [-782, -584, -385, -177], "900 K": [-793, -594, -395, -190]}, "seebeck_coefficient_by_axis_microvolt_per_K": {"a": {"300 K": [-718, -520, -320, -110], "600 K": [-756, -557, -358, -157], "900 K": [-791, -593, -395, -198]}, "c": {"300 K": [-752, -554, -354, -140], "600 K": [-763, -565, -365, -157], "900 K": [-778, -580, -381, -176]}}, "conductivity_over_relaxation_time_1e18_per_ohm_m_s": {"300 K": [0.0023, 0.023, 0.23, 2.1], "600 K": [0.0016, 0.016, 0.16, 1.4], "900 K": [0.0013, 0.013, 0.12, 1.1]}, "conductivity_over_relaxation_time_by_axis_1e18_per_ohm_m_s": {"a": {"300 K": [0.0012, 0.012, 0.12, 1.0], "600 K": [0.00079, 0.0079, 0.078, 0.67], "900 K": [0.00061, 0.0061, 0.061, 0.55]}, "c": {"300 K": [0.0044, 0.044, 0.44, 4.2], "600 K": [0.0033, 0.033, 0.33, 3.0], "900 K": [0.0025, 0.025, 0.25, 2.3]}}, "fermi_level_above_the_conduction_band_bottom_eV": {"300 K": [-0.18, -0.12, -0.06, 0.01], "600 K": [-0.39, -0.27, -0.15, -0.02], "900 K": [-0.61, -0.44, -0.26, -0.06]}, "conductivity_mass_in_electron_masses": {"300 K": [12, 12, 12, 14], "600 K": [17, 17, 17, 19], "900 K": [22, 22, 23, 25]}, "seebeck_mass_in_electron_masses": {"300 K": [6.8, 6.7, 6.6, 5.0], "600 K": [4.0, 4.0, 3.9, 3.3], "900 K": [3.1, 3.1, 3.1, 2.8]}, "highest_power_factor_over_relaxation_time_1e10_W_per_m_K2_s": {"300 K": 4.3, "600 K": 3.8, "900 K": 3.8}, "doping_at_that_power_factor_per_cm3": {"300 K": 5e+20, "600 K": 6e+20, "900 K": 9e+20}, "seebeck_coefficient_at_that_power_factor_microvolt_per_K": {"300 K": -194, "600 K": -200, "900 K": -197}, "gap_of_these_bands_eV": 4.98}, "ground_state": {"method": "r²SCAN", "program": "dft", "energy_above_hull_meV_per_atom": 0, "magnetic_order": "none"}, "notes_on_the_results": {"notes": ["The electrons are so heavy that they may hop rather than move in bands, which the calculation assumes.", "The bands have a gap of 4.98 eV, against a gap of 4.98 eV without spin–orbit coupling.", "Within 0.3 eV of their bottom, the conduction bands have minima at the zone-boundary point k = (0, 0, 1.5) (one valley) and at Γ (one valley, 0.27 eV higher). Here k is in the reciprocal axes of the conventional cell. Valleys with a barrier of under 15 meV between them count as one."]}, "run_times": {"this_property": ["r²SCAN+SOC single point with band energies, 2 runs (35 atoms, 25 k-points): 30 s (bands at 18 k-points) and 46 s (bands at 34 k-points) on 16 vCPUs (AMD EPYC).", "BoltzTraP2, band interpolation and Boltzmann transport (35 atoms, 29 bands, 24 irreducible k-points): 4 s on 4 vCPUs (AMD EPYC).", "BoltzTraP2, band interpolation and search for valleys (35 atoms, 29 bands, 24 irreducible k-points): 3 s on 4 vCPUs (AMD EPYC).", "Together these used 21 vCPU-minutes."]}}